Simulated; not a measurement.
{"material": "amorphous Zr₀.₇Si₀.₃O₂ on GaN", "family": "amorphous insulators on GaN and silicon carbide", "design": {"channel": "GaN", "host": "Zr", "guest": "Si", "share": 0.3, "nitrogen": 0}, "what": "one periodic stack of amorphous Zr₀.₇Si₀.₃O₂ and GaN(0001), with two interfaces", "formula": "Ga120Zr26H18N120O83Si11", "method": "Quenched from the melt with the learned potential PET-MAD, and partly relaxed in r²SCAN with the channel's inner planes held. The barriers use this stack's line-up, HSE06 edges for the channel, and dielectric-dependent PBE0 edges for the vibrating glass. The channel is two mirrored halves, whose backs are capped with hydrogen and face each other across a gap.", "check_against_measurements": {"summary": "Barriers for holes were compared with 18 photoemission values from three groups, mostly of simple oxides on GaN. A change of insulator within one group's values was 0.63 eV off, against 1.03 eV for predicting no change, but among the metal oxides alone it was hardly better than predicting no change. Barriers for electrons failed the same check (1.6 eV off, no better than no change), and oxynitrides, the interface's own dipole and the other properties are unchecked.", "properties": {"barrier for holes": {"bar": "missed, with an error in a change of 0.63 eV, where 0.5 was allowed and predicting no change gives 1.03", "least_change_taken_as_resolved": "0.65 eV"}}, "failed": {"barrier for electrons": "an error in a change of 1.63 eV, against a bar of 0.50 and 1.60 for predicting no change"}}, "known_limit": "Against 12 measured cases on GaN and SiC, ten of this method's conduction edges were within about 0.8 eV, as often high as low. MgO's was about 3 eV too low, and that of an oxide of Al and Ti 1.5 eV too high. So a change in the barrier for electrons between insulators was no better than predicting none.", "caveats": ["By our own rule, a cell is partly crystallised if its cations' strongest Bragg peak is over half a perfect crystal's. Glassy ones have 0.15 to 0.4 of it, and some lie between.", "The hybrid's gaps of these glasses can miss those of real films by about 2 eV either way. Silica's is 9.9 eV against a measured 8.9 (Afanas'ev and Stesmans, 2000), and MgO's barriers on GaN are 2.3 eV for holes and 0.1 for electrons, against a measured 1.2 and 2.8 (Supardan and colleagues, 2019)."], "against_photoemission": "This very pair wasn't compared. In the check's ZrO₂ on GaN, the insulator's conduction edge over the channel's valence edge is 0.32 eV below one group's measured value, and the barrier for holes is 0.75 eV above one group's measured value. This design may miss by another amount.", "quench_ps": 13.8, "partly_crystallised": false, "strongest_bragg_peak_of_the_cations": 0.437, "barriers_ev": {"electrons": 1.924, "holes": 1.15}, "r2scan_gap_at_one_k_point_ev": 2.178, "largest_force_left_ev_angstrom": 0.182, "structure_from_learned_potential": {"lattice_angstrom": [[9.567, 5.524, 0.0], [-9.567, 5.524, 0.0], [0.0, 0.0, 45.815]], "sites_fractional": [["Ga", 0.9973, 0.4986, 0.6124], ["Ga", 0.1646, 0.8291, 0.6122], ["Ga", 0.9944, 0.9941, 0.6106], ["Ga", 0.1677, 0.3281, 0.6114], ["Ga", 0.3278, 0.66, 0.6089], ["Ga", 0.3323, 0.1647, 0.6073], ["Ga", 0.499, 0.499, 0.6124], ["Ga", 0.6572, 0.8434, 0.6136], ["Ga", 0.5079, 0.992, 0.6194], ["Ga", 0.668, 0.3301, 0.6129], ["Ga", 0.827, 0.6624, 0.6128], ["Ga", 0.8422, 0.1715, 0.6155], ["N", 0.1615, 0.6646, 0.5975], ["N", 0.3377, 0.9979, 0.601], ["N", 0.1644, 0.1599, 0.5966], ["N", 0.3319, 0.4937, 0.5971], ["N", 0.4895, 0.8288, 0.5968], ["N", 0.5009, 0.3314, 0.5987], ["N", 0.6639, 0.6732, 0.6001], ["N", 0.831, 0.0011, 0.5989], ["N", 0.6679, 0.1612, 0.6011], ["N", 0.8304, 0.4988, 0.598], ["N", 0.9969, 0.8276, 0.599], ["N", 0.0048, 0.3365, 0.5979], ["Ga", 0.1655, 0.6659, 0.5553], ["Ga", 0.3353, 0.9982, 0.5565], ["Ga", 0.1658, 0.1662, 0.5545], ["Ga", 0.3331, 0.4989, 0.5552], ["Ga", 0.4993, 0.8338, 0.5554], ["Ga", 0.5016, 0.3343, 0.5554], ["Ga", 0.6664, 0.6686, 0.5566], ["Ga", 0.8322, 0.0006, 0.5562], ["Ga", 0.6666, 0.1645, 0.5576], ["Ga", 0.8333, 0.5, 0.5558], ["Ga", 0.9995, 0.8321, 0.5559], ["Ga", 0.0001, 0.3336, 0.5558], ["N", 0.0, 0.5, 0.5418], ["N", 0.1667, 0.8333, 0.5418], ["N", 0.0, 0.0, 0.5418], ["N", 0.1667, 0.3333, 0.5418], ["N", 0.3333, 0.6667, 0.5418], ["N", 0.3333, 0.1667, 0.5418], ["N", 0.5, 0.5, 0.5418], ["N", 0.6667, 0.8333, 0.5418], ["N", 0.5, 0.0, 0.5418], ["N", 0.6667, 0.3333, 0.5418], ["N", 0.8333, 0.6667, 0.5418], ["N", 0.8333, 0.1667, 0.5418], ["Ga", 0.0, 0.5, 0.499], ["Ga", 0.1667, 0.8333, 0.499], ["Ga", 0.0, 0.0, 0.499], ["Ga", 0.1667, 0.3333, 0.499], ["Ga", 0.3333, 0.6667, 0.499], ["Ga", 0.3333, 0.1667, 0.499], ["Ga", 0.5, 0.5, 0.499], ["Ga", 0.6667, 0.8333, 0.499], ["Ga", 0.5, 0.0, 0.499], ["Ga", 0.6667, 0.3333, 0.499], ["Ga", 0.8333, 0.6667, 0.499], ["Ga", 0.8333, 0.1667, 0.499], ["N", 0.1667, 0.6667, 0.4851], ["N", 0.3333, 1.0, 0.4851], ["N", 0.1667, 0.1667, 0.4851], ["N", 0.3333, 0.5, 0.4851], ["N", 0.5, 0.8333, 0.4851], ["N", 0.5, 0.3333, 0.4851], ["N", 0.6667, 0.6667, 0.4851], ["N", 0.8333, 1.0, 0.4851], ["N", 0.6667, 0.1667, 0.4851], ["N", 0.8333, 0.5, 0.4851], ["N", 0.0, 0.8333, 0.4851], ["N", 1.0, 0.3333, 0.4851], ["Ga", 0.1667, 0.6667, 0.4423], ["Ga", 0.3333, 1.0, 0.4423], ["Ga", 0.1667, 0.1667, 0.4423], ["Ga", 0.3333, 0.5, 0.4423], ["Ga", 0.5, 0.8333, 0.4423], ["Ga", 0.5, 0.3333, 0.4423], ["Ga", 0.6667, 0.6667, 0.4423], ["Ga", 0.8333, 1.0, 0.4423], ["Ga", 0.6667, 0.1667, 0.4423], ["Ga", 0.8333, 0.5, 0.4423], ["Ga", 0.0, 0.8333, 0.4423], ["Ga", 1.0, 0.3333, 0.4423], ["N", 0.0, 0.5, 0.4284], ["N", 0.1667, 0.8333, 0.4284], ["N", 0.0, 0.0, 0.4284], ["N", 0.1667, 0.3333, 0.4284], ["N", 0.3333, 0.6667, 0.4284], ["N", 0.3333, 0.1667, 0.4284], ["N", 0.5, 0.5, 0.4284], ["N", 0.6667, 0.8333, 0.4284], ["N", 0.5, 0.0, 0.4284], ["N", 0.6667, 0.3333, 0.4284], ["N", 0.8333, 0.6667, 0.4284], ["N", 0.8333, 0.1667, 0.4284], ["Ga", 0.0, 0.5, 0.3857], ["Ga", 0.1667, 0.8333, 0.3857], ["Ga", 0.0, 0.0, 0.3857], ["Ga", 0.1667, 0.3333, 0.3857], ["Ga", 0.3333, 0.6667, 0.3857], ["Ga", 0.3333, 0.1667, 0.3857], ["Ga", 0.5, 0.5, 0.3857], ["Ga", 0.6667, 0.8333, 0.3857], ["Ga", 0.5, 0.0, 0.3857], ["Ga", 0.6667, 0.3333, 0.3857], ["Ga", 0.8333, 0.6667, 0.3857], ["Ga", 0.8333, 0.1667, 0.3857], ["N", 0.1667, 0.6667, 0.3717], ["N", 0.3333, 1.0, 0.3717], ["N", 0.1667, 0.1667, 0.3717], ["N", 0.3333, 0.5, 0.3717], ["N", 0.5, 0.8333, 0.3717], ["N", 0.5, 0.3333, 0.3717], ["N", 0.6667, 0.6667, 0.3717], ["N", 0.8333, 1.0, 0.3717], ["N", 0.6667, 0.1667, 0.3717], ["N", 0.8333, 0.5, 0.3717], ["N", 0.0, 0.8333, 0.3717], ["N", 1.0, 0.3333, 0.3717], ["H", 0.3333, 1.0, 0.3494], ["H", 0.1667, 0.1667, 0.3494], ["H", 0.3333, 0.5, 0.3494], ["H", 0.5, 0.8333, 0.3494], ["H", 0.6667, 0.6667, 0.3494], ["H", 0.6667, 0.1667, 0.3494], ["H", 0.8333, 0.5, 0.3494], ["H", 0.0, 0.8333, 0.3494], ["H", 1.0, 0.3333, 0.3494], ["Ga", 0.004, 0.5032, 0.9989], ["Ga", 0.1732, 0.8417, 0.9993], ["Ga", 0.9998, 0.0005, 0.0062], ["Ga", 0.1702, 0.3379, 0.0025], ["Ga", 0.3342, 0.671, 0.0001], ["Ga", 0.3382, 0.1731, 0.9984], ["Ga", 0.5022, 0.5089, 0.0013], ["Ga", 0.6629, 0.8339, 0.0022], ["Ga", 0.5002, 0.0047, 0.9998], ["Ga", 0.6654, 0.3399, 0.9985], ["Ga", 0.8312, 0.6752, 0.9989], ["Ga", 0.8388, 0.1747, 0.9978], ["N", 0.1656, 0.6709, 0.013], ["N", 0.3379, 0.0084, 0.0144], ["N", 0.1687, 0.1673, 0.014], ["N", 0.3345, 0.5058, 0.0148], ["N", 0.4996, 0.8395, 0.0153], ["N", 0.4985, 0.3391, 0.0144], ["N", 0.6673, 0.6715, 0.0163], ["N", 0.8331, 0.0043, 0.013], ["N", 0.6705, 0.1722, 0.012], ["N", 0.8377, 0.5082, 0.0116], ["N", 0.0029, 0.8353, 0.014], ["N", 0.0007, 0.3383, 0.0147], ["Ga", 0.1664, 0.6669, 0.0561], ["Ga", 0.3345, 0.0014, 0.0565], ["Ga", 0.1691, 0.1678, 0.0573], ["Ga", 0.3345, 0.5017, 0.057], ["Ga", 0.4993, 0.8341, 0.0571], ["Ga", 0.4998, 0.3339, 0.0564], ["Ga", 0.6667, 0.6667, 0.0576], ["Ga", 0.8319, 0.0008, 0.057], ["Ga", 0.667, 0.1674, 0.0555], ["Ga", 0.834, 0.5011, 0.0555], ["Ga", 0.0003, 0.8317, 0.057], ["Ga", 0.9995, 0.3341, 0.0568], ["N", 0.0, 0.5, 0.0707], ["N", 0.1667, 0.8333, 0.0707], ["N", 0.0, 0.0, 0.0707], ["N", 0.1667, 0.3333, 0.0707], ["N", 0.3333, 0.6667, 0.0707], ["N", 0.3333, 0.1667, 0.0707], ["N", 0.5, 0.5, 0.0707], ["N", 0.6667, 0.8333, 0.0707], ["N", 0.5, 0.0, 0.0707], ["N", 0.6667, 0.3333, 0.0707], ["N", 0.8333, 0.6667, 0.0707], ["N", 0.8333, 0.1667, 0.0707], ["Ga", 0.0, 0.5, 0.1134], ["Ga", 0.1667, 0.8333, 0.1134], ["Ga", 0.0, 0.0, 0.1134], ["Ga", 0.1667, 0.3333, 0.1134], ["Ga", 0.3333, 0.6667, 0.1134], ["Ga", 0.3333, 0.1667, 0.1134], ["Ga", 0.5, 0.5, 0.1134], ["Ga", 0.6667, 0.8333, 0.1134], ["Ga", 0.5, 0.0, 0.1134], ["Ga", 0.6667, 0.3333, 0.1134], ["Ga", 0.8333, 0.6667, 0.1134], ["Ga", 0.8333, 0.1667, 0.1134], ["N", 0.1667, 0.6667, 0.1273], ["N", 0.3333, 1.0, 0.1273], ["N", 0.1667, 0.1667, 0.1273], ["N", 0.3333, 0.5, 0.1273], ["N", 0.5, 0.8333, 0.1273], ["N", 0.5, 0.3333, 0.1273], ["N", 0.6667, 0.6667, 0.1273], ["N", 0.8333, 1.0, 0.1273], ["N", 0.6667, 0.1667, 0.1273], ["N", 0.8333, 0.5, 0.1273], ["N", 0.0, 0.8333, 0.1273], ["N", 1.0, 0.3333, 0.1273], ["Ga", 0.1667, 0.6667, 0.1701], ["Ga", 0.3333, 1.0, 0.1701], ["Ga", 0.1667, 0.1667, 0.1701], ["Ga", 0.3333, 0.5, 0.1701], ["Ga", 0.5, 0.8333, 0.1701], ["Ga", 0.5, 0.3333, 0.1701], ["Ga", 0.6667, 0.6667, 0.1701], ["Ga", 0.8333, 1.0, 0.1701], ["Ga", 0.6667, 0.1667, 0.1701], ["Ga", 0.8333, 0.5, 0.1701], ["Ga", 0.0, 0.8333, 0.1701], ["Ga", 1.0, 0.3333, 0.1701], ["N", 0.0, 0.5, 0.184], ["N", 0.1667, 0.8333, 0.184], ["N", 0.0, 0.0, 0.184], ["N", 0.1667, 0.3333, 0.184], ["N", 0.3333, 0.6667, 0.184], ["N", 0.3333, 0.1667, 0.184], ["N", 0.5, 0.5, 0.184], ["N", 0.6667, 0.8333, 0.184], ["N", 0.5, 0.0, 0.184], ["N", 0.6667, 0.3333, 0.184], ["N", 0.8333, 0.6667, 0.184], ["N", 0.8333, 0.1667, 0.184], ["Ga", 0.0, 0.5, 0.2268], ["Ga", 0.1667, 0.8333, 0.2268], ["Ga", 0.0, 0.0, 0.2268], ["Ga", 0.1667, 0.3333, 0.2268], ["Ga", 0.3333, 0.6667, 0.2268], ["Ga", 0.3333, 0.1667, 0.2268], ["Ga", 0.5, 0.5, 0.2268], ["Ga", 0.6667, 0.8333, 0.2268], ["Ga", 0.5, 0.0, 0.2268], ["Ga", 0.6667, 0.3333, 0.2268], ["Ga", 0.8333, 0.6667, 0.2268], ["Ga", 0.8333, 0.1667, 0.2268], ["N", 0.1667, 0.6667, 0.2407], ["N", 0.3333, 1.0, 0.2407], ["N", 0.1667, 0.1667, 0.2407], ["N", 0.3333, 0.5, 0.2407], ["N", 0.5, 0.8333, 0.2407], ["N", 0.5, 0.3333, 0.2407], ["N", 0.6667, 0.6667, 0.2407], ["N", 0.8333, 1.0, 0.2407], ["N", 0.6667, 0.1667, 0.2407], ["N", 0.8333, 0.5, 0.2407], ["N", 0.0, 0.8333, 0.2407], ["N", 1.0, 0.3333, 0.2407], ["H", 0.3333, 1.0, 0.263], ["H", 0.1667, 0.1667, 0.263], ["H", 0.3333, 0.5, 0.263], ["H", 0.5, 0.8333, 0.263], ["H", 0.6667, 0.6667, 0.263], ["H", 0.6667, 0.1667, 0.263], ["H", 0.8333, 0.5, 0.263], ["H", 0.0, 0.8333, 0.263], ["H", 1.0, 0.3333, 0.263], ["O", 0.1741, 0.824, 0.6537], ["O", 0.4293, 0.4895, 0.7177], ["O", 0.0718, 0.745, 0.8717], ["O", 0.5718, 0.5094, 0.7652], ["O", 0.8851, 0.1965, 0.9586], ["O", 0.1583, 0.9909, 0.8484], ["Si", 0.2795, 0.9645, 0.6737], ["O", 0.5268, 0.5507, 0.9619], ["O", 0.0332, 0.4752, 0.9564], ["O", 0.6117, 0.8127, 0.9622], ["Si", 0.2235, 0.3565, 0.8941], ["O", 0.7175, 0.1165, 0.8868], ["Zr", 0.0616, 0.1089, 0.7678], ["O", 0.3596, 0.4084, 0.8137], ["O", 0.9473, 0.7263, 0.8136], ["Zr", 0.363, 0.0312, 0.7463], ["Si", 0.7325, 0.6765, 0.6801], ["O", 0.8694, 0.7999, 0.6976], ["Si", 0.0338, 0.3211, 0.947], ["Zr", 0.77, 0.6299, 0.7854], ["Zr", 0.0224, 0.0869, 0.8491], ["O", 0.6184, 0.9358, 0.6451], ["O", 0.0436, 0.4989, 0.7892], ["O", 0.1525, 0.4495, 0.6859], ["O", 0.2508, 0.8165, 0.8277], ["O", 0.8207, 0.3001, 0.7634], ["O", 0.2098, 0.295, 0.6497], ["O", 0.1684, 0.3095, 0.7709], ["O", 0.8782, 0.0878, 0.7521], ["Zr", 0.5325, 0.3666, 0.7283], ["O", 0.4963, 0.2066, 0.9068], ["O", 0.5433, 0.9688, 0.8459], ["O", 0.2528, 0.0953, 0.6668], ["O", 0.6607, 0.5605, 0.8247], ["O", 0.3677, 0.7109, 0.7001], ["O", 0.5234, 0.2469, 0.7652], ["Zr", 0.8883, 0.7561, 0.9084], ["Zr", 0.5057, 0.6025, 0.8308], ["Zr", 0.4422, 0.8496, 0.812], ["O", 0.6155, 0.7251, 0.677], ["O", 0.1988, 0.8925, 0.9613], ["O", 0.2356, 0.899, 0.7068], ["Si", 0.0086, 0.2948, 0.6816], ["O", 0.4841, 0.9777, 0.9586], ["Zr", 0.6688, 0.9039, 0.8853], ["O", 0.5046, 0.8455, 0.9134], ["O", 0.4351, 0.9622, 0.7807], ["O", 0.0053, 0.63, 0.7039], ["Zr", 0.8871, 0.3016, 0.8749], ["Zr", 0.8566, 0.5549, 0.8452], ["O", 0.6774, 0.3149, 0.714], ["Si", 0.8909, 0.4522, 0.7771], ["O", 0.5596, 0.734, 0.7962], ["Zr", 0.7386, 0.179, 0.7291], ["O", 0.8904, 0.5787, 0.7569], ["O", 0.3564, 0.3858, 0.9132], ["Si", 0.0224, 0.5606, 0.9257], ["Si", 0.1741, 0.9119, 0.8767], ["O", 0.8988, 0.3192, 0.7013], ["O", 0.1178, 0.9454, 0.9074], ["Zr", 0.0057, 0.778, 0.7316], ["Zr", 0.4945, 0.6419, 0.7505], ["O", 0.6438, 0.3589, 0.9607], ["Zr", 0.3167, 0.0218, 0.9321], ["Zr", 0.5474, 0.1406, 0.8686], ["Zr", 0.4357, 0.2771, 0.8008], ["O", 0.9651, 0.2282, 0.8437], ["Zr", 0.2016, 0.6434, 0.8653], ["O", 0.1567, 0.852, 0.763], ["O", 0.0141, 0.0115, 0.8064], ["O", 0.7898, 0.4553, 0.8028], ["O", 0.3214, 0.6332, 0.8266], ["O", 0.3167, 0.6108, 0.7658], ["O", 0.7525, 0.0378, 0.6993], ["O", 0.3675, 0.1864, 0.7211], ["O", 0.8117, 0.753, 0.9647], ["O", 0.8016, 0.6365, 0.6529], ["O", 0.9296, 0.2343, 0.6511], ["Si", 0.4792, 0.831, 0.9477], ["O", 0.8364, 0.7834, 0.7558], ["O", 0.0476, 0.9892, 0.7331], ["O", 0.1706, 0.6331, 0.909], ["O", 0.1774, 0.2187, 0.8746], ["O", 0.2476, 0.4875, 0.8739], ["O", 0.1651, 0.3296, 0.9634], ["O", 0.0571, 0.1805, 0.6937], ["O", 0.8691, 0.9493, 0.8732], ["O", 0.9053, 0.4287, 0.9079], ["O", 0.4339, 0.9903, 0.6639], ["O", 0.9973, 0.5245, 0.6526], ["Zr", 0.141, 0.8941, 0.8073], ["O", 0.3412, 0.7002, 0.9609], ["Zr", 0.5476, 0.895, 0.6888], ["Zr", 0.3771, 0.532, 0.6772], ["O", 0.6912, 0.3349, 0.652], ["O", 0.0128, 0.5031, 0.8516], ["O", 0.3135, 0.6417, 0.6485], ["O", 0.264, 0.1018, 0.7849], ["O", 0.529, 0.025, 0.7232], ["Zr", 0.8137, 0.4522, 0.6818], ["Si", 0.1291, 0.141, 0.6658], ["Si", 0.6636, 0.6923, 0.9458], ["O", 0.0012, 0.0112, 0.65], ["O", 0.0681, 0.3152, 0.9122], ["O", 0.355, 0.1864, 0.9577], ["O", 0.7344, 0.3367, 0.8592], ["O", 0.9668, 0.6643, 0.9342], ["O", 0.7358, 0.8148, 0.9184], ["Zr", 0.5239, 0.3776, 0.9315], ["O", 0.6802, 0.5797, 0.923], ["O", 0.3353, 0.9609, 0.8857], ["O", 0.6885, 0.5372, 0.7004], ["O", 0.6195, 0.8197, 0.7311], ["Zr", 0.8325, 0.937, 0.7225], ["Zr", 0.2047, 0.4722, 0.7951], ["Zr", 0.1674, 0.6499, 0.6794], ["O", 0.8037, 0.6452, 0.8742], ["O", 0.4828, 0.4808, 0.6517], ["O", 0.5607, 0.7339, 0.8627], ["O", 0.4688, 0.1971, 0.835]]}, "structure_after_r2scan": {"lattice_angstrom": [[9.567, 5.524, 0.0], [-9.567, 5.524, 0.0], [0.0, 0.0, 45.815]], "sites_fractional": [["Ga", 0.9959, 0.4993, 0.6129], ["Ga", 0.1638, 0.8294, 0.6121], ["Ga", 0.9941, 0.9947, 0.6108], ["Ga", 0.1676, 0.3292, 0.6112], ["Ga", 0.3262, 0.66, 0.6091], ["Ga", 0.3308, 0.1643, 0.6086], ["Ga", 0.4977, 0.4993, 0.6125], ["Ga", 0.6562, 0.8437, 0.6136], ["Ga", 0.5068, 0.9917, 0.6195], ["Ga", 0.6666, 0.3298, 0.6128], ["Ga", 0.8255, 0.6629, 0.6132], ["Ga", 0.8417, 0.1715, 0.6157], ["N", 0.16, 0.6645, 0.5975], ["N", 0.3365, 0.9983, 0.6009], ["N", 0.1639, 0.1605, 0.5968], ["N", 0.3312, 0.4944, 0.597], ["N", 0.4882, 0.8286, 0.5968], ["N", 0.4994, 0.3312, 0.5989], ["N", 0.6629, 0.6736, 0.6], ["N", 0.8305, 0.0015, 0.599], ["N", 0.6675, 0.1613, 0.6011], ["N", 0.8292, 0.4993, 0.5982], ["N", 0.9958, 0.8278, 0.5991], ["N", 0.004, 0.3372, 0.5982], ["Ga", 0.1652, 0.6659, 0.5555], ["Ga", 0.3352, 0.9987, 0.5567], ["Ga", 0.166, 0.1662, 0.5547], ["Ga", 0.3331, 0.4992, 0.5552], ["Ga", 0.4989, 0.8336, 0.5555], ["Ga", 0.5011, 0.334, 0.5557], ["Ga", 0.6663, 0.6688, 0.5567], ["Ga", 0.8321, 0.0007, 0.5563], ["Ga", 0.6665, 0.1644, 0.5576], ["Ga", 0.8332, 0.5001, 0.556], ["Ga", 0.9992, 0.832, 0.5561], ["Ga", 0.0001, 0.3339, 0.556], ["N", 0.0, 0.5, 0.5418], ["N", 0.1667, 0.8333, 0.5418], ["N", 0.0, 0.0, 0.5418], ["N", 0.1667, 0.3333, 0.5418], ["N", 0.3333, 0.6667, 0.5418], ["N", 0.3333, 0.1667, 0.5418], ["N", 0.5, 0.5, 0.5418], ["N", 0.6667, 0.8333, 0.5418], ["N", 0.5, 0.0, 0.5418], ["N", 0.6667, 0.3333, 0.5418], ["N", 0.8333, 0.6667, 0.5418], ["N", 0.8333, 0.1667, 0.5418], ["Ga", 0.0, 0.5, 0.499], ["Ga", 0.1667, 0.8333, 0.499], ["Ga", 0.0, 0.0, 0.499], ["Ga", 0.1667, 0.3333, 0.499], ["Ga", 0.3333, 0.6667, 0.499], ["Ga", 0.3333, 0.1667, 0.499], ["Ga", 0.5, 0.5, 0.499], ["Ga", 0.6667, 0.8333, 0.499], ["Ga", 0.5, 0.0, 0.499], ["Ga", 0.6667, 0.3333, 0.499], ["Ga", 0.8333, 0.6667, 0.499], ["Ga", 0.8333, 0.1667, 0.499], ["N", 0.1667, 0.6667, 0.4851], ["N", 0.3333, 1.0, 0.4851], ["N", 0.1667, 0.1667, 0.4851], ["N", 0.3333, 0.5, 0.4851], ["N", 0.5, 0.8333, 0.4851], ["N", 0.5, 0.3333, 0.4851], ["N", 0.6667, 0.6667, 0.4851], ["N", 0.8333, 1.0, 0.4851], ["N", 0.6667, 0.1667, 0.4851], ["N", 0.8333, 0.5, 0.4851], ["N", 0.0, 0.8333, 0.4851], ["N", 1.0, 0.3333, 0.4851], ["Ga", 0.1667, 0.6667, 0.4423], ["Ga", 0.3333, 1.0, 0.4423], ["Ga", 0.1667, 0.1667, 0.4423], ["Ga", 0.3333, 0.5, 0.4423], ["Ga", 0.5, 0.8333, 0.4423], ["Ga", 0.5, 0.3333, 0.4423], ["Ga", 0.6667, 0.6667, 0.4423], ["Ga", 0.8333, 1.0, 0.4423], ["Ga", 0.6667, 0.1667, 0.4423], ["Ga", 0.8333, 0.5, 0.4423], ["Ga", 0.0, 0.8333, 0.4423], ["Ga", 1.0, 0.3333, 0.4423], ["N", 0.0, 0.5, 0.4284], ["N", 0.1667, 0.8333, 0.4284], ["N", 0.0, 0.0, 0.4284], ["N", 0.1667, 0.3333, 0.4284], ["N", 0.3333, 0.6667, 0.4284], ["N", 0.3333, 0.1667, 0.4284], ["N", 0.5, 0.5, 0.4284], ["N", 0.6667, 0.8333, 0.4284], ["N", 0.5, 0.0, 0.4284], ["N", 0.6667, 0.3333, 0.4284], ["N", 0.8333, 0.6667, 0.4284], ["N", 0.8333, 0.1667, 0.4284], ["Ga", 0.0, 0.5, 0.3857], ["Ga", 0.1667, 0.8333, 0.3857], ["Ga", 0.0, 0.0, 0.3857], ["Ga", 0.1667, 0.3333, 0.3857], ["Ga", 0.3333, 0.6667, 0.3857], ["Ga", 0.3333, 0.1667, 0.3857], ["Ga", 0.5, 0.5, 0.3857], ["Ga", 0.6667, 0.8333, 0.3857], ["Ga", 0.5, 0.0, 0.3857], ["Ga", 0.6667, 0.3333, 0.3857], ["Ga", 0.8333, 0.6667, 0.3857], ["Ga", 0.8333, 0.1667, 0.3857], ["N", 0.1667, 0.6667, 0.3717], ["N", 0.3333, 1.0, 0.3717], ["N", 0.1667, 0.1667, 0.3717], ["N", 0.3333, 0.5, 0.3717], ["N", 0.5, 0.8333, 0.3717], ["N", 0.5, 0.3333, 0.3717], ["N", 0.6667, 0.6667, 0.3717], ["N", 0.8333, 1.0, 0.3717], ["N", 0.6667, 0.1667, 0.3717], ["N", 0.8333, 0.5, 0.3717], ["N", 0.0, 0.8333, 0.3717], ["N", 1.0, 0.3333, 0.3717], ["H", 0.3333, 1.0, 0.3494], ["H", 0.1667, 0.1667, 0.3494], ["H", 0.3333, 0.5, 0.3494], ["H", 0.5, 0.8333, 0.3494], ["H", 0.6667, 0.6667, 0.3494], ["H", 0.6667, 0.1667, 0.3494], ["H", 0.8333, 0.5, 0.3494], ["H", 0.0, 0.8333, 0.3494], ["H", 1.0, 0.3333, 0.3494], ["Ga", 0.0054, 0.5003, 0.9989], ["Ga", 0.1747, 0.8386, 0.9989], ["Ga", 0.001, 0.998, 0.0055], ["Ga", 0.1727, 0.336, 0.0024], ["Ga", 0.3348, 0.6674, 0.0001], ["Ga", 0.3399, 0.1688, 0.9977], ["Ga", 0.5035, 0.5049, 0.0011], ["Ga", 0.664, 0.8291, 0.0018], ["Ga", 0.5024, 1.0, 0.9988], ["Ga", 0.667, 0.3354, 0.998], ["Ga", 0.8329, 0.6716, 0.9999], ["Ga", 0.842, 0.1724, 0.9971], ["N", 0.1671, 0.6681, 0.0131], ["N", 0.3404, 0.0053, 0.0139], ["N", 0.1706, 0.1648, 0.0136], ["N", 0.3369, 0.5036, 0.0149], ["N", 0.5011, 0.8359, 0.0151], ["N", 0.5003, 0.3353, 0.0139], ["N", 0.6679, 0.6681, 0.0165], ["N", 0.834, 0.0012, 0.0126], ["N", 0.6725, 0.1682, 0.0116], ["N", 0.8385, 0.5041, 0.0117], ["N", 0.0054, 0.8338, 0.014], ["N", 0.0028, 0.3357, 0.0146], ["Ga", 0.1665, 0.6667, 0.0561], ["Ga", 0.3349, 0.0012, 0.0561], ["Ga", 0.1692, 0.1674, 0.057], ["Ga", 0.3348, 0.5015, 0.057], ["Ga", 0.4995, 0.834, 0.0569], ["Ga", 0.4999, 0.3334, 0.0561], ["Ga", 0.6664, 0.6664, 0.0577], ["Ga", 0.8319, 0.0006, 0.0567], ["Ga", 0.6672, 0.1666, 0.0552], ["Ga", 0.834, 0.5003, 0.0555], ["Ga", 0.0008, 0.8318, 0.057], ["Ga", 0.9996, 0.3338, 0.0567], ["N", 0.0, 0.5, 0.0707], ["N", 0.1667, 0.8333, 0.0707], ["N", 0.0, 0.0, 0.0707], ["N", 0.1667, 0.3333, 0.0707], ["N", 0.3333, 0.6667, 0.0707], ["N", 0.3333, 0.1667, 0.0707], ["N", 0.5, 0.5, 0.0707], ["N", 0.6667, 0.8333, 0.0707], ["N", 0.5, 0.0, 0.0707], ["N", 0.6667, 0.3333, 0.0707], ["N", 0.8333, 0.6667, 0.0707], ["N", 0.8333, 0.1667, 0.0707], ["Ga", 0.0, 0.5, 0.1134], ["Ga", 0.1667, 0.8333, 0.1134], ["Ga", 0.0, 0.0, 0.1134], ["Ga", 0.1667, 0.3333, 0.1134], ["Ga", 0.3333, 0.6667, 0.1134], ["Ga", 0.3333, 0.1667, 0.1134], ["Ga", 0.5, 0.5, 0.1134], ["Ga", 0.6667, 0.8333, 0.1134], ["Ga", 0.5, 0.0, 0.1134], ["Ga", 0.6667, 0.3333, 0.1134], ["Ga", 0.8333, 0.6667, 0.1134], ["Ga", 0.8333, 0.1667, 0.1134], ["N", 0.1667, 0.6667, 0.1273], ["N", 0.3333, 1.0, 0.1273], ["N", 0.1667, 0.1667, 0.1273], ["N", 0.3333, 0.5, 0.1273], ["N", 0.5, 0.8333, 0.1273], ["N", 0.5, 0.3333, 0.1273], ["N", 0.6667, 0.6667, 0.1273], ["N", 0.8333, 1.0, 0.1273], ["N", 0.6667, 0.1667, 0.1273], ["N", 0.8333, 0.5, 0.1273], ["N", 0.0, 0.8333, 0.1273], ["N", 1.0, 0.3333, 0.1273], ["Ga", 0.1667, 0.6667, 0.1701], ["Ga", 0.3333, 1.0, 0.1701], ["Ga", 0.1667, 0.1667, 0.1701], ["Ga", 0.3333, 0.5, 0.1701], ["Ga", 0.5, 0.8333, 0.1701], ["Ga", 0.5, 0.3333, 0.1701], ["Ga", 0.6667, 0.6667, 0.1701], ["Ga", 0.8333, 1.0, 0.1701], ["Ga", 0.6667, 0.1667, 0.1701], ["Ga", 0.8333, 0.5, 0.1701], ["Ga", 0.0, 0.8333, 0.1701], ["Ga", 1.0, 0.3333, 0.1701], ["N", 0.0, 0.5, 0.184], ["N", 0.1667, 0.8333, 0.184], ["N", 0.0, 0.0, 0.184], ["N", 0.1667, 0.3333, 0.184], ["N", 0.3333, 0.6667, 0.184], ["N", 0.3333, 0.1667, 0.184], ["N", 0.5, 0.5, 0.184], ["N", 0.6667, 0.8333, 0.184], ["N", 0.5, 0.0, 0.184], ["N", 0.6667, 0.3333, 0.184], ["N", 0.8333, 0.6667, 0.184], ["N", 0.8333, 0.1667, 0.184], ["Ga", 0.0, 0.5, 0.2268], ["Ga", 0.1667, 0.8333, 0.2268], ["Ga", 0.0, 0.0, 0.2268], ["Ga", 0.1667, 0.3333, 0.2268], ["Ga", 0.3333, 0.6667, 0.2268], ["Ga", 0.3333, 0.1667, 0.2268], ["Ga", 0.5, 0.5, 0.2268], ["Ga", 0.6667, 0.8333, 0.2268], ["Ga", 0.5, 0.0, 0.2268], ["Ga", 0.6667, 0.3333, 0.2268], ["Ga", 0.8333, 0.6667, 0.2268], ["Ga", 0.8333, 0.1667, 0.2268], ["N", 0.1667, 0.6667, 0.2407], ["N", 0.3333, 1.0, 0.2407], ["N", 0.1667, 0.1667, 0.2407], ["N", 0.3333, 0.5, 0.2407], ["N", 0.5, 0.8333, 0.2407], ["N", 0.5, 0.3333, 0.2407], ["N", 0.6667, 0.6667, 0.2407], ["N", 0.8333, 1.0, 0.2407], ["N", 0.6667, 0.1667, 0.2407], ["N", 0.8333, 0.5, 0.2407], ["N", 0.0, 0.8333, 0.2407], ["N", 1.0, 0.3333, 0.2407], ["H", 0.3333, 1.0, 0.263], ["H", 0.1667, 0.1667, 0.263], ["H", 0.3333, 0.5, 0.263], ["H", 0.5, 0.8333, 0.263], ["H", 0.6667, 0.6667, 0.263], ["H", 0.6667, 0.1667, 0.263], ["H", 0.8333, 0.5, 0.263], ["H", 0.0, 0.8333, 0.263], ["H", 1.0, 0.3333, 0.263], ["O", 0.171, 0.8236, 0.6534], ["O", 0.4178, 0.4847, 0.7177], ["O", 0.0644, 0.7343, 0.8706], ["O", 0.549, 0.4886, 0.7652], ["O", 0.8977, 0.1943, 0.9581], ["O", 0.1626, 0.9839, 0.8477], ["Si", 0.2781, 0.9656, 0.6729], ["O", 0.533, 0.5352, 0.9616], ["O", 0.0348, 0.4725, 0.9567], ["O", 0.613, 0.7988, 0.9619], ["Si", 0.2363, 0.3549, 0.8937], ["O", 0.7091, 0.0907, 0.8861], ["Zr", 0.0492, 0.1034, 0.7687], ["O", 0.3126, 0.3853, 0.8105], ["O", 0.927, 0.7133, 0.8136], ["Zr", 0.3495, 0.028, 0.7454], ["Si", 0.722, 0.6721, 0.6804], ["O", 0.855, 0.7934, 0.6994], ["Si", 0.0445, 0.3233, 0.9466], ["Zr", 0.7342, 0.6173, 0.7894], ["Zr", 0.0244, 0.0717, 0.8506], ["O", 0.6146, 0.9319, 0.6454], ["O", 0.0089, 0.4953, 0.7958], ["O", 0.1448, 0.4493, 0.6865], ["O", 0.2369, 0.8048, 0.8252], ["O", 0.8095, 0.2933, 0.7647], ["O", 0.21, 0.2988, 0.6495], ["O", 0.123, 0.3038, 0.7672], ["O", 0.8567, 0.0709, 0.7548], ["Zr", 0.5225, 0.361, 0.7277], ["O", 0.4895, 0.1868, 0.9051], ["O", 0.5316, 0.9671, 0.8402], ["O", 0.2549, 0.098, 0.6644], ["O", 0.5832, 0.5008, 0.8222], ["O", 0.3559, 0.7095, 0.6993], ["O", 0.5077, 0.2352, 0.7646], ["Zr", 0.8758, 0.7313, 0.9021], ["Zr", 0.4529, 0.5651, 0.8356], ["Zr", 0.4275, 0.8334, 0.8086], ["O", 0.6063, 0.7227, 0.6786], ["O", 0.2009, 0.8776, 0.9604], ["O", 0.2355, 0.9025, 0.7058], ["Si", 0.0048, 0.2921, 0.6822], ["O", 0.489, 0.9649, 0.9579], ["Zr", 0.6717, 0.8864, 0.8858], ["O", 0.5027, 0.8237, 0.9129], ["O", 0.4167, 0.9417, 0.7774], ["O", 0.9947, 0.626, 0.7051], ["Zr", 0.8796, 0.2779, 0.877], ["Zr", 0.8757, 0.5361, 0.8421], ["O", 0.6721, 0.3121, 0.7145], ["Si", 0.8633, 0.4424, 0.7785], ["O", 0.5327, 0.701, 0.797], ["Zr", 0.7304, 0.1734, 0.7295], ["O", 0.8598, 0.5659, 0.7587], ["O", 0.364, 0.3758, 0.9135], ["Si", 0.015, 0.5469, 0.9252], ["Si", 0.1769, 0.9015, 0.8753], ["O", 0.8918, 0.3118, 0.702], ["O", 0.13, 0.9425, 0.906], ["Zr", 0.9743, 0.758, 0.7338], ["Zr", 0.4717, 0.6275, 0.7523], ["O", 0.6489, 0.3414, 0.9596], ["Zr", 0.3162, 0.0066, 0.9308], ["Zr", 0.5427, 0.128, 0.8642], ["Zr", 0.4371, 0.2894, 0.8004], ["O", 0.9545, 0.2031, 0.8465], ["Zr", 0.2071, 0.6438, 0.8662], ["O", 0.1363, 0.8379, 0.7622], ["O", 0.005, 0.0034, 0.8077], ["O", 0.7565, 0.4406, 0.8041], ["O", 0.299, 0.6199, 0.8263], ["O", 0.2916, 0.6039, 0.766], ["O", 0.7423, 0.027, 0.7009], ["O", 0.3563, 0.1836, 0.7197], ["O", 0.8123, 0.7393, 0.9651], ["O", 0.7964, 0.6394, 0.6531], ["O", 0.9263, 0.232, 0.6517], ["Si", 0.4811, 0.8164, 0.9473], ["O", 0.7986, 0.7599, 0.7575], ["O", 0.0202, 0.9716, 0.7361], ["O", 0.1641, 0.6138, 0.9086], ["O", 0.184, 0.2182, 0.8737], ["O", 0.2853, 0.4948, 0.8731], ["O", 0.1765, 0.3355, 0.9633], ["O", 0.0621, 0.1846, 0.6938], ["O", 0.8763, 0.9177, 0.8745], ["O", 0.896, 0.4064, 0.9099], ["O", 0.4318, 0.9906, 0.6627], ["O", 0.9916, 0.5249, 0.653], ["Zr", 0.1289, 0.8858, 0.8054], ["O", 0.3423, 0.6876, 0.9608], ["Zr", 0.5386, 0.893, 0.6888], ["Zr", 0.3687, 0.5293, 0.6772], ["O", 0.6863, 0.3339, 0.652], ["O", 0.0236, 0.4862, 0.8555], ["O", 0.3053, 0.6373, 0.6484], ["O", 0.2505, 0.0959, 0.7836], ["O", 0.5218, 0.0266, 0.7221], ["Zr", 0.8068, 0.4478, 0.6823], ["Si", 0.13, 0.1441, 0.6657], ["Si", 0.6678, 0.6761, 0.9456], ["O", 0.0023, 0.0133, 0.6501], ["O", 0.0825, 0.3198, 0.9116], ["O", 0.3579, 0.1727, 0.957], ["O", 0.7405, 0.3152, 0.8567], ["O", 0.9633, 0.6563, 0.9302], ["O", 0.7326, 0.7945, 0.9178], ["Zr", 0.5277, 0.3585, 0.9305], ["O", 0.6828, 0.5644, 0.9217], ["O", 0.3327, 0.9297, 0.8835], ["O", 0.6792, 0.5309, 0.6999], ["O", 0.5905, 0.8068, 0.7332], ["Zr", 0.8036, 0.9158, 0.7265], ["Zr", 0.1731, 0.4591, 0.7937], ["Zr", 0.16, 0.6502, 0.6803], ["O", 0.7916, 0.6022, 0.87], ["O", 0.4811, 0.4855, 0.6517], ["O", 0.5667, 0.7364, 0.8588], ["O", 0.4623, 0.1956, 0.8341]]}, "definitions": "The barrier for holes is the channel's valence edge less the insulator's, and that for electrons is the insulator's conduction edge less the channel's. By our own rule, the glass's valence edge passes over one filled level for every 20 anions, which in oxides usually puts it 0.2 to 0.7 eV under the highest, and with nitrogen can put it further. Its conduction edge passes over up to as many empty levels that are spread over fewer than ten atoms.", "run_times": ["r²SCAN and HSE06 on the channel's crystal (4 atoms): 11 s on 16 vCPUs (Intel Xeon).", "melt, quench and vibrations of the glass with PET-MAD, 6 runs (102 atoms): 1,764 to 1,959 s each on 4 vCPUs (AMD EPYC).", "r²SCAN relaxation of the glass in the DFT code, 6 runs (102 atoms): 129 to 312 s each on 16 vCPUs (AMD EPYC, Intel Xeon).", "levels of the glass in the DFT code, once with HSE06 and twice with dielectric-dependent PBE0, 6 runs (102 atoms): 191 to 314 s each on 16 vCPUs (AMD EPYC, Intel Xeon).", "melt and quench of the insulator on the channel with PET-MAD, 10 runs (288 atoms): 679 to 1,667 s each on 16 vCPUs (AMD EPYC, Intel Xeon).", "r²SCAN relaxation of the stack in the DFT code, 10 runs (378 atoms): 365 to 804 s each on 16 vCPUs (AMD EPYC, Intel Xeon)."]}